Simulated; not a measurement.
{"formula": "SrAl(PO4)2", "space_group": "P-3m1", "property": "optical response and colour of a metal", "method": {"name": "r²SCAN", "program": "dft", "known_error": "In our tests on 21 metals, its reflectance near 633 nm missed the measured one by 4 percentage points in the median, but by 19 to 28 in copper, TiN and AuAl₂, and in an earlier test by 38 in VN."}, "notes": ["The spectrum is that of independent particles, without local fields or spin–orbit coupling. The free electrons' damping isn't calculated, but taken as 0.1 eV. The transitions between bands are smeared by 0.1 eV, and their lifetimes, which would smooth peaks and dips, are left out.", "A reflectance is a flat surface's at normal incidence, and the colour is that of its mirror reflection in daylight. They and ε are means over polarisations. The film is free-standing and has that mean ε, and the sunlight is AM1.5G. The sphere is far smaller than the wavelength, and a value for a range is a mean over photon energy.", "These are the figures of the magnetic order that is given, and can change much with that order. The plasma energy and colour can be far off if the moments are false.", "The lowest plasmon is taken as the first energy at which ε₁ rises through zero with an ε₂ under 2, or under 5 if that zero is sharp. The strongest peak of energy loss can lie far higher.", "The remaining notes are on the crystal's structure and ground state.", "r²SCAN can give a metal moments that are too large, or that the real one lacks, and can choose the wrong order."], "caution": "The crystal's structure or ground state is in some doubt; see the notes after the results.", "values": {"unscreened_plasma_energy_of_free_electrons_eV": 1.33, "least_unscreened_plasma_energy_over_polarisations_eV": 1.26, "polarisation_of_plasmon_and_onset": "along c", "lowest_plasmon_eV": 1.32, "interband_onset_eV": null, "width_of_clear_window_above_plasmon_eV": 7.62, "reflectance_percent": {"450 nm": 2, "550 nm": 3, "633 nm": 3, "650 nm": 3}, "permittivity_at_633_nm": {"ε1": 1.7, "ε2": 0.61}, "interband_ε2": {"0.5 eV": 7.4, "0.75 eV": 2.3, "1 eV": 1.2, "1.25 eV": 0.23, "1.5 eV": 0.22, "2 eV": 0.63, "3 eV": 0.08, "5 eV": 0.01}, "colour_CIELAB": {"L*": 21, "a*": -1, "b*": 6, "C*": 7}, "sunlight_absorbed_by_an_opaque_piece_percent": 80, "daylight_through_a_10_nm_film_percent": 93, "width_of_hyperbolic_range_eV": 0.0, "absorption_of_a_small_sphere_in_water_um2_per_um3": {"400 to 700 nm": 4.1, "700 to 1350 nm": 12}, "mean_interband_ε2_from_800_to_2500_nm": 1.5}, "structure": {"cell": {"a": 5.052, "c": 6.795}, "sites": [["Sr", "1a", 0, 0, 0], ["Al", "1b", 0, 0, 0.5], ["P", "2d", "1/3", "2/3", 0.2614], ["O", "2d", "1/3", "2/3", 0.0359], ["O", "6i", 0.1677, 0.8323, 0.3314]], "relaxed_in": "r²SCAN", "starting_structure": "a calculated one from the Alexandria database"}, "ground_state": {"method": "r²SCAN", "program": "dft", "energy_above_hull_meV_per_atom": 95, "magnetic_order": "ferromagnetic", "kind_of_order_is_decided_in_this_method": false}, "notes_on_the_results": {"notes": ["The free electrons' plasma energy is 1.33 eV (1.3 across c and 1.5 along c). The plasmon is given for light polarised along c, where the crystal conducts best. With the transitions between bands, the lowest plasmon lies at 1.32 eV, where that polarisation's ε₁ rises through zero and ε₂, with the free electrons' part, is 0.12. By axis, the lowest plasmons are: 1.31 eV across c and 1.32 eV along c.", "Up to 8 eV, the mean ε₂ of the transitions between bands has local peaks of 0.69 at 2.1 eV and 0.18 at 4.6 eV. For light polarised along c, the ε₂ of the transitions between bands is already over 1 at 0.3 eV, the lowest energy that is looked at, so no onset is given. But it falls under 1 higher up. Counting only energies below 5 eV, it stays there longest from 1.09 eV, and that stretch ends at 8.94 eV. It stays under 1 from the plasmon up to 8.94 eV, which is a clear window of 7.62 eV.", "Between 0.5 and 5 eV, a small sphere of it in water absorbs with its most prominent peak at 0.92 eV, where its cross-section for each volume is 49 μm² per μm³ and ε is −3.0 + 1.6i for the polarisation that absorbs most. The sphere's plasmon needs ε₁ near −3.5 and a small ε₂.", "The remaining notes are on the crystal's structure and ground state.", "The magnetic order is undecided, since a rougher run with opposed spins, which are slight within the atomic spheres, ended near or below parallel spins and wasn't followed up.", "The ground state's Fermi level lies about 0.3 eV below a gap of about 6.4 eV, with 1 hole between them for every 12 atoms. The crystal's carriers and moments are those of holes in its anions' p bands. A functional without exact exchange spreads such holes too far, and so can a hybrid on the same symmetric structure. A real crystal would probably trap them, on single anions or in bonds between two, and not be a magnetic metal."]}, "run_times": {"this_property": ["r²SCAN single point with independent-particle optics (12 atoms, 800 k-points, 90 bands, k·p interpolation between the k-points, spin-polarised): 38 s on 16 vCPUs (AMD EPYC)."]}}